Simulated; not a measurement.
{"material": "GaN with Mg on 8.33% of the cation sites and Zr on 8.33% of the cation sites, as a (0001) film at 0% biaxial strain", "wanted": "its permittivity, stiffness and piezoelectric constants", "series": ["GaN with 4 Mg on cation sites and 4 X on cation sites, in a cell of 48 formula units, as a film at 0% strain: the element X changes", "GaN with 4 X on cation sites and 4 Zr on cation sites, in a cell of 48 formula units, as a film at 0% strain: the element X changes", "GaN with n Mg on cation sites and n Zr on cation sites, in a cell of 48 formula units, as a film at 0% strain: the number n changes", "GaN with 4 Mg on cation sites and 4 Zr on cation sites, in a cell of 48 formula units, as a film: the strain changes"], "method": "Plane-wave PAW DFT in our DFT code, at 0 K, in a neutral periodic cell of 48 formula units, Ga40Mg4Zr4N48, with a smooth cutoff centred at 570 eV (510 in HSE06). Structures were searched with the learned potential PET-MAD, and relaxed on the forces of r²SCAN+rVV10. The cations are in one fixed quasi-random arrangement. The film is a bulk cell with no surfaces, whose plane is held at this strain from the same composition's stress-free wurtzite phase (positive is tensile). Its height is free. Values in r²SCAN, PBEsol and LDA are each relaxed again in that functional, on its own lattice. Gaps are between the last filled and the first empty level on four k-points that include Γ, after a search for lower electronic states, and HSE06's are on the r²SCAN+rVV10 structures. Optical permittivities and Born charges are by perturbation theory, on k-points that our DFT code refines. The ions' harmonic response, the stiffness and the Berry phases are by finite differences on a shifted 2×2×2 k-mesh.", "definitions": "Permittivities are relative and at fixed strain, stiffnesses are at fixed field, and piezoelectric constants are the proper ones. All are those of one domain, with no part from moving walls, hopping defects or a change of phase. Axis 3 is c, from a cation to the anion that it bonds along c, and the tensors are averaged about it. d33f = e33/C33 and e31f = e31 − e33·C13/C33 are a clamped film's, kt² = e33²/(e33² + ε₀·ε33·C33), and the sound speed is the longitudinal one at open circuit. Stiffnesses are the slopes of the stress in the strained state, and C13 is that of σ3. The effective polar frequency is that at which one vibration with all the Born charges' strength would give the ions' part of the permittivity. The shifts are means along axis 3, for a field or a strain along it, and linearity is tested only there. Coordinations are Hoppe's effective ones.", "known_errors": ["Mean errors of r²SCAN+rVV10 against measurements at room temperature, with marks that were set beforehand: undoped wurtzites' stiffness, 5% on 15 values (mark 10%); undoped wurtzites' piezoelectric constants, 17% on 6 values (mark 20%); undoped wurtzites' static permittivity, 8% on 5 values (mark 15%); d33 in wurtzite alloys other than AlScN, 57% on 4 values (mark 30%), which misses; their gain in d33, 37% on 6 changes with doping (mark 50%); wurtzites' optical permittivity, 12% on 11 values (mark 10%) and 37% on 5 changes with doping (mark 50%), which misses.", "For GaN alone, the sizes were off by these amounts: static permittivity +0 to +1% (2 values); stiffness −2 to +5% (5 values); optical permittivity +1% (1 value).", "Most alloys' measured values are films' or resonators', and laboratories differ by up to about half, so that error may not all be the method's. Strained films, GaN's piezoelectric constants and hosts other than AlN, GaN and ZnO weren't checked against measurements.", "Against denser k-meshes, in three alloys, the semilocal permittivities, stiffnesses and e33 moved by 0.2% at most, and the shears' e by under 2%.", "In 8 polar cells VASP, along our DFT code's patterns of shifts, differed on average by 12.6% in the ions' part of ε33, 1.2% in e33 and 0.3% in C33.", "In 12 nitride alloys, the standard deviation between two or three quasi-random arrangements was 0 to 8% in e33, 1 to 12% in d33f and 0 to 5% in ε33."], "phases": {"wurtzite": {"static_permittivity_33": {"r²SCAN+rVV10": 12.31, "r²SCAN": 12.4, "PBEsol": 13.15, "LDA": 12.68}, "static_permittivity_11": {"r²SCAN+rVV10": 10.15, "r²SCAN": 10.22, "PBEsol": 10.77, "LDA": 10.4}, "optical_permittivity_33": {"r²SCAN+rVV10": 5.77, "r²SCAN": 5.76, "PBEsol": 6.31, "LDA": 6.15}, "optical_permittivity_11": {"r²SCAN+rVV10": 5.6, "r²SCAN": 5.58, "PBEsol": 6.1, "LDA": 5.94}, "e33_C_per_m2": {"r²SCAN+rVV10": 1.25, "r²SCAN": 1.18, "PBEsol": 1.24, "LDA": 1.31}, "e31_C_per_m2": {"r²SCAN+rVV10": -0.5, "r²SCAN": -0.47, "PBEsol": -0.49, "LDA": -0.54}, "e15_C_per_m2": {"r²SCAN+rVV10": -0.31, "r²SCAN": -0.28, "PBEsol": -0.3, "LDA": -0.33}, "d33f_pm_per_V": {"r²SCAN+rVV10": 3.89, "r²SCAN": 3.71, "PBEsol": 4.09, "LDA": 4.06}, "e31f_C_per_m2": {"r²SCAN+rVV10": -0.92, "r²SCAN": -0.85, "PBEsol": -0.91, "LDA": -0.98}, "thickness_coupling_kt2_percent": {"r²SCAN+rVV10": 4.3, "r²SCAN": 3.8, "PBEsol": 4.2, "LDA": 4.5}, "C33_GPa": {"r²SCAN+rVV10": 322, "r²SCAN": 319, "PBEsol": 303, "LDA": 324}, "C11_GPa": {"r²SCAN+rVV10": 320, "r²SCAN": 318, "PBEsol": 302, "LDA": 321}, "C12_GPa": {"r²SCAN+rVV10": 136, "r²SCAN": 132, "PBEsol": 128, "LDA": 138}, "C13_GPa": {"r²SCAN+rVV10": 107, "r²SCAN": 103, "PBEsol": 102, "LDA": 110}, "C44_GPa": {"r²SCAN+rVV10": 85, "r²SCAN": 85, "PBEsol": 79, "LDA": 83}, "sound_speed_along_c_km_per_s": {"r²SCAN+rVV10": 7.63, "r²SCAN": 7.6, "PBEsol": 7.42, "LDA": 7.57}, "gap_eV": {"r²SCAN+rVV10": 2.29, "r²SCAN": 2.29, "PBEsol": 1.82, "LDA": 2.02, "HSE06": 3.13}, "lattice_constants_A": {"r²SCAN+rVV10": [3.232, 5.192], "r²SCAN": [3.239, 5.204], "PBEsol": [3.237, 5.201], "LDA": [3.207, 5.155]}, "what_explains_them_in_r²SCAN+rVV10": {"c_over_a": 1.606, "mean_u": 0.3808, "least_and_most_buckling_of_a_column_A": [0.45, 0.67], "volume_per_cation_site_A3": 23.49, "density_g_per_cm3": 5.778, "by_element": {"Ga": {"coordination": 4.0, "bond_A": 1.95, "bader_charge_e": 1.65, "born_charge_11_33_e": [2.66, 2.79], "shift_against_N_pm_per_MV_per_cm": 0.27, "shift_against_N_pm_per_percent_of_strain": 0.87}, "Mg": {"coordination": 4.0, "bond_A": 2.059, "bader_charge_e": 1.7, "born_charge_11_33_e": [1.87, 2.09], "shift_against_N_pm_per_MV_per_cm": 0.28, "shift_against_N_pm_per_percent_of_strain": 1.25}, "Zr": {"coordination": 4.0, "bond_A": 2.06, "bader_charge_e": 2.3, "born_charge_11_33_e": [3.83, 4.27], "shift_against_N_pm_per_MV_per_cm": 0.48, "shift_against_N_pm_per_percent_of_strain": 2.45}, "N": {"coordination": 3.9, "bond_A": 1.966, "bader_charge_e": -1.71, "born_charge_11_33_e": [-2.69, -2.86]}}, "mean_stress_in_the_plane_GPa": 0.0, "effective_polar_frequency_11_33_per_cm": [541, 480], "ions'_part_of_the_permittivity_33": {"linear": 6.54, "between fields of ±1 MV/cm": 6.54}, "with_the_ions_clamped": {"e33_C_per_m2": -0.85, "C33_GPa": 418}, "ions'_part_of_e33_C_per_m2": {"linear": 2.1, "between strains of ±0.5%": 2.1}}}}, "changes": {"from": "GaN with Mg on 8.33% of the cation sites and Zr on 8.33% of the cation sites, stress-free", "the wurtzite phase's static permittivity along c": {"r²SCAN+rVV10": 0.0, "r²SCAN": 0.0, "PBEsol": 0.0, "LDA": 0.0, "methods_agree_on_the_sign": "too close to tell"}, "the wurtzite phase's e33, in C/m²": {"r²SCAN+rVV10": 0.0, "r²SCAN": 0.0, "PBEsol": 0.0, "LDA": 0.0, "methods_agree_on_the_sign": "too close to tell"}, "the wurtzite phase's d33 with its plane clamped, in pm/V": {"r²SCAN+rVV10": 0.0, "r²SCAN": 0.01, "PBEsol": 0.0, "LDA": 0.0, "methods_agree_on_the_sign": "too close to tell"}, "the wurtzite phase's thickness coupling kt², in %": {"r²SCAN+rVV10": 0.0, "r²SCAN": 0.0, "PBEsol": 0.0, "LDA": 0.0, "methods_agree_on_the_sign": "too close to tell"}, "the wurtzite phase's C33, in GPa": {"r²SCAN+rVV10": 0, "r²SCAN": 0, "PBEsol": 0, "LDA": 0, "methods_agree_on_the_sign": "too close to tell"}}, "r²SCAN+rVV10_structure_of_the_wurtzite_phase": {"cell_A": [[9.697, 0.0, 0.0], [0.0, 11.197, 0.0], [0.0, 0.0, 10.385]], "fractional_positions": {"Ga": "0.9990 0.9994 0.9981; 0.1664 0.2467 0.9981; 0.0020 0.1619 0.2514; 0.1645 0.4081 0.2499; 0.9995 0.9986 0.5021; 0.1649 0.2442 0.5026; 0.9998 0.1658 0.7499; 0.1658 0.4131 0.7507; 0.0047 0.5021 0.9947; 0.1606 0.7553 0.9947; 0.0012 0.6719 0.2546; 0.1630 0.9245 0.2530; 0.9969 0.5005 0.5070; 0.1618 0.7581 0.5050; 0.0011 0.6685 0.7483; 0.1666 0.9193 0.7495; 0.3334 0.9998 0.9982; 0.5015 0.2487 0.9985; 0.3322 0.1673 0.2509; 0.5006 0.4038 0.2510; 0.5016 0.2423 0.5036; 0.3349 0.1627 0.7500; 0.3334 0.4932 0.9993; 0.4998 0.7556 0.9901; 0.5015 0.9289 0.2546; 0.5022 0.7584 0.5084; 0.4979 0.9190 0.7500; 0.8320 0.2456 0.9936; 0.6658 0.1594 0.2521; 0.6684 0.9981 0.5030; 0.8333 0.2453 0.5055; 0.6648 0.1658 0.7505; 0.8341 0.4167 0.7531; 0.6624 0.4987 0.9906; 0.8381 0.7534 0.9936; 0.8350 0.9236 0.2522; 0.6714 0.4987 0.5111; 0.8364 0.7529 0.5063; 0.6686 0.6690 0.7495; 0.8352 0.9179 0.7515", "Mg": "0.3327 0.0020 0.4995; 0.5004 0.4120 0.7510; 0.3313 0.6685 0.7581; 0.6669 0.0002 0.9964", "Zr": "0.3275 0.6706 0.2286; 0.3322 0.4983 0.4967; 0.8372 0.4122 0.2446; 0.6690 0.6731 0.2485", "N": "0.9992 0.0020 0.1875; 0.1632 0.2471 0.1873; 0.9980 0.1651 0.4394; 0.1527 0.4113 0.4374; 0.9991 0.0022 0.6891; 0.1656 0.2480 0.6905; 0.0000 0.1661 0.9384; 0.1664 0.4140 0.9405; 0.0109 0.5070 0.1864; 0.1524 0.7611 0.1859; 0.9990 0.6647 0.4413; 0.1577 0.9160 0.4365; 0.0002 0.4995 0.6933; 0.1596 0.7550 0.6896; 0.0009 0.6656 0.9375; 0.1655 0.9189 0.9400; 0.3315 0.0018 0.1902; 0.5024 0.2435 0.1892; 0.3322 0.1775 0.4352; 0.5141 0.4117 0.4393; 0.3312 0.9992 0.6955; 0.4996 0.2402 0.6870; 0.3332 0.1672 0.9410; 0.4980 0.4158 0.9485; 0.3333 0.4863 0.1983; 0.5020 0.7647 0.1839; 0.3331 0.6773 0.4330; 0.5084 0.9154 0.4387; 0.3246 0.4969 0.6872; 0.5064 0.7526 0.6920; 0.3302 0.6641 0.9674; 0.4922 0.9153 0.9364; 0.6690 0.9990 0.1945; 0.8340 0.2393 0.1861; 0.6698 0.1649 0.4403; 0.8342 0.4150 0.4436; 0.6693 0.9995 0.6911; 0.8340 0.2511 0.6918; 0.6663 0.1743 0.9359; 0.8357 0.4176 0.9466; 0.6587 0.4973 0.1859; 0.8433 0.7562 0.1861; 0.6687 0.6653 0.4464; 0.8345 0.9153 0.4406; 0.6749 0.5037 0.6943; 0.8351 0.7511 0.6916; 0.6680 0.6676 0.9438; 0.8415 0.9137 0.9365"}}, "run_times": ["one phase's search with PET-MAD, and its r²SCAN+rVV10 relaxations in our DFT code, 2 runs (96 atoms): 169 to 223 s each on 8 vCPUs (AMD EPYC).", "one phase's r²SCAN+rVV10 relaxations in our DFT code as a clamped film, with starts and steps from PET-MAD (96 atoms): 185 s on 8 vCPUs (Intel Xeon).", "r²SCAN+rVV10 relaxations and responses to fields and strains, for 1 phase, in our DFT code (96 atoms): 2,696 s on 16 vCPUs (AMD EPYC).", "the phases relaxed again in r²SCAN, in our DFT code, with steps from PET-MAD (96 atoms): 62 s on 8 vCPUs (AMD EPYC).", "r²SCAN relaxations and responses to fields and strains, for 1 phase, in our DFT code (96 atoms): 1,810 s on 16 vCPUs (AMD EPYC).", "the phases relaxed again in PBEsol, in our DFT code, with steps from PET-MAD (96 atoms): 72 s on 8 vCPUs (AMD EPYC).", "PBEsol relaxations and responses to fields and strains, for 1 phase, in our DFT code (96 atoms): 4,856 s on 16 vCPUs (Intel Xeon).", "the phases relaxed again in LDA, in our DFT code, with steps from PET-MAD (96 atoms): 103 s on 8 vCPUs (AMD EPYC).", "LDA relaxations and responses to fields and strains, for 1 phase, in our DFT code (96 atoms): 1,254 s on 16 vCPUs (AMD EPYC).", "HSE06 single points in our DFT code, with a search for lower electronic states (96 atoms): 13 s on one H100."]}